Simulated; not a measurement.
{"formula": "KNa2PuBr6", "space_group": "R3", "property": "magnetic ordering temperature, exchange couplings and magnons", "method": {"name": "r²SCAN+U (U = 1 eV on Pu) fit to collinear orders' energies, with a classical Monte Carlo", "program": "The DFT code and UppASD 6.0.2", "known_error": "Our tests had too few crystals with such spins to give its error."}, "notes": ["These values belong to the calculated collinear order, which may well not be the real one, and another order would have others.", "The couplings are from the energies of collinear orders, with the relaxed crystal held. 10 runs were made, in cells of up to 40 atoms. The k-meshes have 12 to 18 points. The order's distortion, which is averaged out of the structure, is left out of these runs too. It lowers the calculated order, so the model can understate that order's stability and its ordering temperature.", "The remaining notes are on the crystal's structure and ground state.", "With spin–orbit coupling a gap in r²SCAN+U is usually too narrow, so it needn't be nearer the real one than the gap without.", "r²SCAN+U can choose the wrong magnetic order, or give one to a crystal that really has none."], "caution": "Some of these results are doubtful; see the notes after them.", "values": {"curie_temperature_K": null}, "structure": {"cell": {"a": 7.563, "c": 20.642}, "sites": [["K", "3a", 0, 0, 0], ["Na", "3a", 0, 0, 0.1969], ["Na", "3a", 0, 0, 0.7086], ["Pu", "3a", 0, 0, 0.5152], ["Br", "9b", 0.0095, 0.3297, 0.1106], ["Br", "9b", 0.0656, 0.7117, 0.2724]], "relaxed_in": "r²SCAN+U (U = 1 eV on Pu)", "starting_structure": "a calculated one from the Alexandria database"}, "ground_state": {"method": "r²SCAN+U", "program": "dft", "energy_above_hull_meV_per_atom": 22, "magnetic_order": "ferromagnetic", "kind_of_order_is_decided_in_this_method": false}, "notes_on_the_results": {"notes": ["Because of the f moments of Pu, none of the figures below is given as a value.", "They are fitted to E = −Σ J e·e over pairs of unit vectors, so a positive J favours parallel spins. There are 2 couplings, out to 8.1 Å, which take in those of longer bonds. The fit misses the energies by 0.00 meV per spin, where those energies span 0.05 meV per spin. The spins are Pu 5.0 μB, by the orders' net moments. Spin–orbit coupling is left out, and the functional describes the f moments of Pu badly, so what follows may be far from the truth.", "No coupling reaches 0.01 meV, so its spins are as good as free, and there are no values.", "The remaining notes are on the crystal's structure and ground state.", "The ground state's moments on plutonium are the spins alone, without the orbital moments that spin–orbit coupling brings. The real moments on plutonium, and their order, may be quite different, or they may vanish.", "The magnetic order is undecided, since the lowest states are too close to rank with confidence. The spins lie 7.6 Å or more apart and hardly couple, so they would be paramagnetic at all but the lowest temperatures.", "An order of the f orbitals shifts atoms by up to 0.03 Å, which is averaged out in the structure that is given."]}, "run_times": {"this_property": ["r²SCAN+U single point, 8 runs (spin-polarised): from 38 s (20 atoms, 18 k-points) to 3.2 min (40 atoms, 12 k-points) on 16 vCPUs (Intel Xeon), summing to 15 min.", "r²SCAN+U single point, 2 runs (20 atoms, 16 k-points, spin-polarised): 2.3 to 3.6 min each on 4 vCPUs (Intel Xeon).", "Together these used 4.4 vCPU-hours."]}}